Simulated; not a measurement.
{"material": "amorphous Sc₀.₉B₀.₁O₁.₅ on GaN", "family": "amorphous insulators on GaN and silicon carbide", "design": {"channel": "GaN", "host": "Sc", "guest": "B", "share": 0.1, "nitrogen": 0}, "what": "one periodic stack of partly crystallised Sc₀.₉B₀.₁O₁.₅ and GaN(0001), with two interfaces", "formula": "Ga120Sc41B5H18N120O78", "method": "Quenched from the melt with the learned potential PET-MAD, and partly relaxed in r²SCAN with the channel's inner planes held. The barriers use this stack's line-up, HSE06 edges for the channel, and dielectric-dependent PBE0 edges for the vibrating glass. The channel is two mirrored halves, whose backs are capped with hydrogen and face each other across a gap.", "check_against_measurements": {"summary": "Barriers for holes were compared with 18 photoemission values from three groups, mostly of simple oxides on GaN. A change of insulator within one group's values was 0.63 eV off, against 1.03 eV for predicting no change, but among the metal oxides alone it was hardly better than predicting no change. Barriers for electrons failed the same check (1.6 eV off, no better than no change), and oxynitrides, the interface's own dipole and the other properties are unchecked.", "properties": {"barrier for holes": {"bar": "missed, with an error in a change of 0.63 eV, where 0.5 was allowed and predicting no change gives 1.03", "least_change_taken_as_resolved": "0.65 eV"}}, "failed": {"barrier for electrons": "an error in a change of 1.63 eV, against a bar of 0.50 and 1.60 for predicting no change"}}, "known_limit": "Against 12 measured cases on GaN and SiC, ten of this method's conduction edges were within about 0.8 eV, as often high as low. MgO's was about 3 eV too low, and that of an oxide of Al and Ti 1.5 eV too high. So a change in the barrier for electrons between insulators was no better than predicting none.", "caveats": ["By our own rule, a cell is partly crystallised if its cations' strongest Bragg peak is over half a perfect crystal's. Glassy ones have 0.15 to 0.4 of it, and some lie between.", "The hybrid's gaps of these glasses can miss those of real films by about 2 eV either way. Silica's is 9.9 eV against a measured 8.9 (Afanas'ev and Stesmans, 2000), and MgO's barriers on GaN are 2.3 eV for holes and 0.1 for electrons, against a measured 1.2 and 2.8 (Supardan and colleagues, 2019)."], "quench_ps": 13.8, "partly_crystallised": true, "strongest_bragg_peak_of_the_cations": 0.514, "barriers_ev": {"electrons": 1.631, "holes": 1.265}, "r2scan_gap_at_one_k_point_ev": 2.196, "largest_force_left_ev_angstrom": 0.043, "structure_from_learned_potential": {"lattice_angstrom": [[9.567, 5.524, 0.0], [-9.567, 5.524, 0.0], [0.0, 0.0, 47.052]], "sites_fractional": [["Ga", 0.0034, 0.5011, 0.5967], ["Ga", 0.1683, 0.8332, 0.5957], ["Ga", 0.9987, 0.0002, 0.5945], ["Ga", 0.1667, 0.3344, 0.5962], ["Ga", 0.3363, 0.6677, 0.5985], ["Ga", 0.3335, 0.1673, 0.5943], ["Ga", 0.5023, 0.5017, 0.5977], ["Ga", 0.664, 0.8309, 0.5979], ["Ga", 0.4985, 0.9996, 0.595], ["Ga", 0.6681, 0.3351, 0.5953], ["Ga", 0.8337, 0.6663, 0.5963], ["Ga", 0.8345, 0.1674, 0.5957], ["N", 0.1705, 0.6672, 0.5834], ["N", 0.3314, 0.9998, 0.5815], ["N", 0.1658, 0.1681, 0.5821], ["N", 0.3353, 0.5019, 0.5838], ["N", 0.4997, 0.832, 0.5832], ["N", 0.5012, 0.3356, 0.5825], ["N", 0.6672, 0.6662, 0.583], ["N", 0.8297, 0.9976, 0.5828], ["N", 0.667, 0.1669, 0.5825], ["N", 0.8368, 0.5014, 0.5828], ["N", 0.0006, 0.8326, 0.5826], ["N", 0.0021, 0.3355, 0.5822], ["Ga", 0.1676, 0.6665, 0.5416], ["Ga", 0.3329, 0.9998, 0.5405], ["Ga", 0.1666, 0.1672, 0.5407], ["Ga", 0.3339, 0.5006, 0.5418], ["Ga", 0.5, 0.8325, 0.5415], ["Ga", 0.5004, 0.3343, 0.541], ["Ga", 0.6666, 0.6666, 0.5416], ["Ga", 0.832, 0.9991, 0.5412], ["Ga", 0.6669, 0.1668, 0.541], ["Ga", 0.8343, 0.5004, 0.5412], ["Ga", 0.0001, 0.833, 0.5411], ["Ga", 0.0005, 0.3339, 0.541], ["N", 0.0, 0.5, 0.5275], ["N", 0.1667, 0.8333, 0.5275], ["N", 0.0, 0.0, 0.5275], ["N", 0.1667, 0.3333, 0.5275], ["N", 0.3333, 0.6667, 0.5275], ["N", 0.3333, 0.1667, 0.5275], ["N", 0.5, 0.5, 0.5275], ["N", 0.6667, 0.8333, 0.5275], ["N", 0.5, 0.0, 0.5275], ["N", 0.6667, 0.3333, 0.5275], ["N", 0.8333, 0.6667, 0.5275], ["N", 0.8333, 0.1667, 0.5275], ["Ga", 0.0, 0.5, 0.4859], ["Ga", 0.1667, 0.8333, 0.4859], ["Ga", 0.0, 0.0, 0.4859], ["Ga", 0.1667, 0.3333, 0.4859], ["Ga", 0.3333, 0.6667, 0.4859], ["Ga", 0.3333, 0.1667, 0.4859], ["Ga", 0.5, 0.5, 0.4859], ["Ga", 0.6667, 0.8333, 0.4859], ["Ga", 0.5, 0.0, 0.4859], ["Ga", 0.6667, 0.3333, 0.4859], ["Ga", 0.8333, 0.6667, 0.4859], ["Ga", 0.8333, 0.1667, 0.4859], ["N", 0.1667, 0.6667, 0.4723], ["N", 0.3333, 1.0, 0.4723], ["N", 0.1667, 0.1667, 0.4723], ["N", 0.3333, 0.5, 0.4723], ["N", 0.5, 0.8333, 0.4723], ["N", 0.5, 0.3333, 0.4723], ["N", 0.6667, 0.6667, 0.4723], ["N", 0.8333, 1.0, 0.4723], ["N", 0.6667, 0.1667, 0.4723], ["N", 0.8333, 0.5, 0.4723], ["N", 0.0, 0.8333, 0.4723], ["N", 1.0, 0.3333, 0.4723], ["Ga", 0.1667, 0.6667, 0.4307], ["Ga", 0.3333, 1.0, 0.4307], ["Ga", 0.1667, 0.1667, 0.4307], ["Ga", 0.3333, 0.5, 0.4307], ["Ga", 0.5, 0.8333, 0.4307], ["Ga", 0.5, 0.3333, 0.4307], ["Ga", 0.6667, 0.6667, 0.4307], ["Ga", 0.8333, 1.0, 0.4307], ["Ga", 0.6667, 0.1667, 0.4307], ["Ga", 0.8333, 0.5, 0.4307], ["Ga", 0.0, 0.8333, 0.4307], ["Ga", 1.0, 0.3333, 0.4307], ["N", 0.0, 0.5, 0.4171], ["N", 0.1667, 0.8333, 0.4171], ["N", 0.0, 0.0, 0.4171], ["N", 0.1667, 0.3333, 0.4171], ["N", 0.3333, 0.6667, 0.4171], ["N", 0.3333, 0.1667, 0.4171], ["N", 0.5, 0.5, 0.4171], ["N", 0.6667, 0.8333, 0.4171], ["N", 0.5, 0.0, 0.4171], ["N", 0.6667, 0.3333, 0.4171], ["N", 0.8333, 0.6667, 0.4171], ["N", 0.8333, 0.1667, 0.4171], ["Ga", 0.0, 0.5, 0.3755], ["Ga", 0.1667, 0.8333, 0.3755], ["Ga", 0.0, 0.0, 0.3755], ["Ga", 0.1667, 0.3333, 0.3755], ["Ga", 0.3333, 0.6667, 0.3755], ["Ga", 0.3333, 0.1667, 0.3755], ["Ga", 0.5, 0.5, 0.3755], ["Ga", 0.6667, 0.8333, 0.3755], ["Ga", 0.5, 0.0, 0.3755], ["Ga", 0.6667, 0.3333, 0.3755], ["Ga", 0.8333, 0.6667, 0.3755], ["Ga", 0.8333, 0.1667, 0.3755], ["N", 0.1667, 0.6667, 0.3619], ["N", 0.3333, 1.0, 0.3619], ["N", 0.1667, 0.1667, 0.3619], ["N", 0.3333, 0.5, 0.3619], ["N", 0.5, 0.8333, 0.3619], ["N", 0.5, 0.3333, 0.3619], ["N", 0.6667, 0.6667, 0.3619], ["N", 0.8333, 1.0, 0.3619], ["N", 0.6667, 0.1667, 0.3619], ["N", 0.8333, 0.5, 0.3619], ["N", 0.0, 0.8333, 0.3619], ["N", 1.0, 0.3333, 0.3619], ["H", 0.3333, 1.0, 0.3402], ["H", 0.1667, 0.1667, 0.3402], ["H", 0.3333, 0.5, 0.3402], ["H", 0.5, 0.8333, 0.3402], ["H", 0.6667, 0.6667, 0.3402], ["H", 0.6667, 0.1667, 0.3402], ["H", 0.8333, 0.5, 0.3402], ["H", 0.0, 0.8333, 0.3402], ["H", 1.0, 0.3333, 0.3402], ["Ga", 0.0012, 0.4974, 0.0001], ["Ga", 0.1721, 0.8318, 0.0002], ["Ga", 0.0039, 0.9986, 1.0], ["Ga", 0.17, 0.3323, 0.9989], ["Ga", 0.3374, 0.6663, 0.9992], ["Ga", 0.3343, 0.1658, 0.9991], ["Ga", 0.5022, 0.4986, 0.9994], ["Ga", 0.6692, 0.8314, 0.9999], ["Ga", 0.503, 0.9968, 1.0], ["Ga", 0.669, 0.3327, 0.9998], ["Ga", 0.8388, 0.6647, 0.0002], ["Ga", 0.8373, 0.1661, 1.0], ["N", 0.1697, 0.6631, 0.0133], ["N", 0.3381, 0.0012, 0.0134], ["N", 0.1689, 0.1661, 0.013], ["N", 0.3351, 0.4984, 0.0132], ["N", 0.5034, 0.8323, 0.0137], ["N", 0.5014, 0.332, 0.0132], ["N", 0.6706, 0.6656, 0.0132], ["N", 0.836, 0.9974, 0.0135], ["N", 0.6695, 0.1658, 0.0131], ["N", 0.8343, 0.4978, 0.014], ["N", 0.003, 0.8322, 0.0138], ["N", 0.0046, 0.332, 0.0137], ["Ga", 0.1672, 0.666, 0.0549], ["Ga", 0.3341, 0.0005, 0.0549], ["Ga", 0.1672, 0.167, 0.0548], ["Ga", 0.3334, 0.4997, 0.0547], ["Ga", 0.5004, 0.8331, 0.0551], ["Ga", 0.5002, 0.3332, 0.0548], ["Ga", 0.6673, 0.6666, 0.0549], ["Ga", 0.8337, 0.9995, 0.055], ["Ga", 0.6671, 0.1666, 0.0549], ["Ga", 0.8335, 0.4997, 0.0553], ["Ga", 0.0003, 0.8332, 0.0551], ["Ga", 0.001, 0.3332, 0.055], ["N", 0.0, 0.5, 0.0688], ["N", 0.1667, 0.8333, 0.0688], ["N", 0.0, 0.0, 0.0688], ["N", 0.1667, 0.3333, 0.0688], ["N", 0.3333, 0.6667, 0.0688], ["N", 0.3333, 0.1667, 0.0688], ["N", 0.5, 0.5, 0.0688], ["N", 0.6667, 0.8333, 0.0688], ["N", 0.5, 0.0, 0.0688], ["N", 0.6667, 0.3333, 0.0688], ["N", 0.8333, 0.6667, 0.0688], ["N", 0.8333, 0.1667, 0.0688], ["Ga", 0.0, 0.5, 0.1104], ["Ga", 0.1667, 0.8333, 0.1104], ["Ga", 0.0, 0.0, 0.1104], ["Ga", 0.1667, 0.3333, 0.1104], ["Ga", 0.3333, 0.6667, 0.1104], ["Ga", 0.3333, 0.1667, 0.1104], ["Ga", 0.5, 0.5, 0.1104], ["Ga", 0.6667, 0.8333, 0.1104], ["Ga", 0.5, 0.0, 0.1104], ["Ga", 0.6667, 0.3333, 0.1104], ["Ga", 0.8333, 0.6667, 0.1104], ["Ga", 0.8333, 0.1667, 0.1104], ["N", 0.1667, 0.6667, 0.124], ["N", 0.3333, 1.0, 0.124], ["N", 0.1667, 0.1667, 0.124], ["N", 0.3333, 0.5, 0.124], ["N", 0.5, 0.8333, 0.124], ["N", 0.5, 0.3333, 0.124], ["N", 0.6667, 0.6667, 0.124], ["N", 0.8333, 1.0, 0.124], ["N", 0.6667, 0.1667, 0.124], ["N", 0.8333, 0.5, 0.124], ["N", 0.0, 0.8333, 0.124], ["N", 1.0, 0.3333, 0.124], ["Ga", 0.1667, 0.6667, 0.1656], ["Ga", 0.3333, 1.0, 0.1656], ["Ga", 0.1667, 0.1667, 0.1656], ["Ga", 0.3333, 0.5, 0.1656], ["Ga", 0.5, 0.8333, 0.1656], ["Ga", 0.5, 0.3333, 0.1656], ["Ga", 0.6667, 0.6667, 0.1656], ["Ga", 0.8333, 1.0, 0.1656], ["Ga", 0.6667, 0.1667, 0.1656], ["Ga", 0.8333, 0.5, 0.1656], ["Ga", 0.0, 0.8333, 0.1656], ["Ga", 1.0, 0.3333, 0.1656], ["N", 0.0, 0.5, 0.1792], ["N", 0.1667, 0.8333, 0.1792], ["N", 0.0, 0.0, 0.1792], ["N", 0.1667, 0.3333, 0.1792], ["N", 0.3333, 0.6667, 0.1792], ["N", 0.3333, 0.1667, 0.1792], ["N", 0.5, 0.5, 0.1792], ["N", 0.6667, 0.8333, 0.1792], ["N", 0.5, 0.0, 0.1792], ["N", 0.6667, 0.3333, 0.1792], ["N", 0.8333, 0.6667, 0.1792], ["N", 0.8333, 0.1667, 0.1792], ["Ga", 0.0, 0.5, 0.2208], ["Ga", 0.1667, 0.8333, 0.2208], ["Ga", 0.0, 0.0, 0.2208], ["Ga", 0.1667, 0.3333, 0.2208], ["Ga", 0.3333, 0.6667, 0.2208], ["Ga", 0.3333, 0.1667, 0.2208], ["Ga", 0.5, 0.5, 0.2208], ["Ga", 0.6667, 0.8333, 0.2208], ["Ga", 0.5, 0.0, 0.2208], ["Ga", 0.6667, 0.3333, 0.2208], ["Ga", 0.8333, 0.6667, 0.2208], ["Ga", 0.8333, 0.1667, 0.2208], ["N", 0.1667, 0.6667, 0.2344], ["N", 0.3333, 1.0, 0.2344], ["N", 0.1667, 0.1667, 0.2344], ["N", 0.3333, 0.5, 0.2344], ["N", 0.5, 0.8333, 0.2344], ["N", 0.5, 0.3333, 0.2344], ["N", 0.6667, 0.6667, 0.2344], ["N", 0.8333, 1.0, 0.2344], ["N", 0.6667, 0.1667, 0.2344], ["N", 0.8333, 0.5, 0.2344], ["N", 0.0, 0.8333, 0.2344], ["N", 1.0, 0.3333, 0.2344], ["H", 0.3333, 1.0, 0.2561], ["H", 0.1667, 0.1667, 0.2561], ["H", 0.3333, 0.5, 0.2561], ["H", 0.5, 0.8333, 0.2561], ["H", 0.6667, 0.6667, 0.2561], ["H", 0.6667, 0.1667, 0.2561], ["H", 0.8333, 0.5, 0.2561], ["H", 0.0, 0.8333, 0.2561], ["H", 1.0, 0.3333, 0.2561], ["Sc", 0.2674, 0.9252, 0.8908], ["O", 0.6738, 0.6712, 0.685], ["O", 0.1635, 0.5265, 0.9182], ["O", 0.2873, 0.7718, 0.9094], ["O", 0.1613, 0.1488, 0.6814], ["Sc", 0.8525, 0.4959, 0.7782], ["O", 0.1187, 0.0394, 0.8426], ["Sc", 0.5012, 0.8331, 0.9358], ["O", 0.2926, 0.7917, 0.7467], ["O", 0.6733, 0.1697, 0.6759], ["Sc", 0.9976, 0.6681, 0.6625], ["Sc", 0.3369, 0.1707, 0.8353], ["O", 0.7681, 0.2049, 0.7289], ["O", 0.6841, 0.9661, 0.9091], ["Sc", 0.5143, 0.3613, 0.7694], ["O", 0.6761, 0.8339, 0.9596], ["Sc", 0.837, 0.3346, 0.6593], ["O", 0.3386, 0.6697, 0.6394], ["O", 0.031, 0.6535, 0.912], ["O", 0.9962, 0.3258, 0.6835], ["O", 0.4942, 0.337, 0.8551], ["O", 0.1811, 0.3355, 0.9583], ["O", 0.1674, 0.6678, 0.6842], ["O", 0.8068, 0.3214, 0.8103], ["O", 0.9234, 0.6893, 0.7966], ["O", 0.0983, 0.8274, 0.8644], ["O", 0.3299, 0.1664, 0.6337], ["Sc", 0.1672, 0.9982, 0.6565], ["Sc", 0.1945, 0.1805, 0.9305], ["Sc", 0.0044, 0.333, 0.9369], ["Sc", 0.6657, 0.4949, 0.6628], ["O", 0.3419, 0.3562, 0.9091], ["O", 0.5106, 0.8761, 0.6851], ["Sc", 0.5287, 0.4828, 0.8849], ["Sc", 0.6788, 0.3593, 0.8356], ["O", 0.1688, 0.8278, 0.9622], ["B", 0.6519, 0.2106, 0.7378], ["O", 0.0122, 0.9963, 0.9597], ["O", 0.0092, 0.9869, 0.7863], ["Sc", 0.0196, 0.832, 0.7658], ["O", 0.8736, 0.146, 0.7966], ["Sc", 0.7109, 0.0439, 0.6988], ["O", 0.8151, 0.0265, 0.8589], ["Sc", 0.8515, 0.0051, 0.9389], ["O", 0.9009, 0.8349, 0.8513], ["Sc", 0.0325, 0.8357, 0.9405], ["O", 0.8689, 0.8353, 0.74], ["O", 0.5217, 0.0934, 0.7314], ["Sc", 0.51, 0.165, 0.6574], ["Sc", 0.825, 0.4643, 0.936], ["O", 0.54, 0.5449, 0.7516], ["Sc", 0.8873, 0.6693, 0.8819], ["O", 0.4063, 0.2183, 0.7984], ["Sc", 0.4678, 0.8532, 0.7293], ["Sc", 0.6779, 0.6592, 0.9393], ["O", 0.6699, 0.9104, 0.7377], ["Sc", 0.7604, 0.6719, 0.8202], ["O", 0.0007, 0.8454, 0.6795], ["O", 0.0135, 0.5074, 0.6366], ["O", 0.3281, 0.479, 0.6819], ["O", 0.9673, 0.4636, 0.9621], ["B", 0.048, 0.9059, 0.8527], ["Sc", 0.9994, 0.1684, 0.6583], ["O", 0.497, 0.3202, 0.6796], ["O", 0.6583, 0.3237, 0.9598], ["Sc", 0.1681, 0.4982, 0.663], ["Sc", 0.3382, 0.3277, 0.6596], ["O", 0.6655, 0.3256, 0.752], ["Sc", 0.9126, 0.0065, 0.8239], ["O", 0.8336, 0.6664, 0.6361], ["O", 0.5019, 0.4975, 0.6374], ["O", 0.4812, 0.0903, 0.9024], ["O", 0.5057, 0.9935, 0.9599], ["O", 0.8435, 0.8143, 0.9107], ["Sc", 0.347, 0.5086, 0.9359], ["O", 0.9894, 0.1645, 0.9133], ["O", 0.3383, 0.1698, 0.9593], ["Sc", 0.6597, 0.7125, 0.7293], ["O", 0.1721, 0.9997, 0.9134], ["Sc", 0.5019, 0.6799, 0.669], ["O", 0.7562, 0.8425, 0.8035], ["O", 0.165, 0.8279, 0.6357], ["O", 0.3983, 0.0461, 0.8563], ["O", 0.8492, 0.3257, 0.9116], ["Sc", 0.343, 0.8463, 0.6605], ["B", 0.8758, 0.2715, 0.7939], ["Sc", 0.4966, 0.1545, 0.9433], ["O", 0.6552, 0.8077, 0.637], ["O", 0.8366, 0.5002, 0.6791], ["O", 0.7067, 0.5269, 0.9085], ["O", 0.9968, 0.0001, 0.634], ["B", 0.5158, 0.115, 0.8737], ["O", 0.4667, 0.6745, 0.7159], ["Sc", 0.7944, 0.1496, 0.8877], ["O", 0.8551, 0.9995, 0.6829], ["Sc", 0.3458, 0.113, 0.7202], ["O", 0.9477, 0.3638, 0.7717], ["O", 0.1703, 0.3357, 0.6361], ["Sc", 0.9834, 0.302, 0.7328], ["Sc", 0.1402, 0.6376, 0.7289], ["O", 0.3695, 0.6767, 0.9604], ["O", 0.4706, 0.994, 0.6331], ["O", 0.16, 0.9731, 0.7335], ["Sc", 0.8258, 0.8318, 0.6578], ["O", 0.6707, 0.3392, 0.6347], ["O", 0.812, 0.5416, 0.8506], ["Sc", 0.3543, 0.4667, 0.7269], ["O", 0.6491, 0.1876, 0.8641], ["O", 0.8627, 0.1908, 0.634], ["B", 0.1604, 0.6469, 0.914], ["O", 0.508, 0.5144, 0.9604], ["Sc", 0.0141, 0.9925, 0.7127], ["Sc", 0.8461, 0.9839, 0.7666], ["O", 0.3338, 0.0121, 0.6804], ["O", 0.9752, 0.6251, 0.7464], ["O", 0.8594, 0.16, 0.9616], ["O", 0.9747, 0.1245, 0.7354], ["O", 0.176, 0.4727, 0.7329], ["O", 0.6365, 0.653, 0.8592], ["O", 0.6699, 0.4741, 0.8], ["Sc", 0.7239, 0.8373, 0.8799], ["O", 0.3626, 0.2868, 0.7361], ["O", 0.8453, 0.659, 0.9599], ["O", 0.5254, 0.6616, 0.9122]]}, "structure_after_r2scan": {"lattice_angstrom": [[9.567, 5.524, 0.0], [-9.567, 5.524, 0.0], [0.0, 0.0, 47.052]], "sites_fractional": [["Ga", 0.0016, 0.5007, 0.5969], ["Ga", 0.1662, 0.833, 0.5959], ["Ga", 0.9969, 0.0, 0.5947], ["Ga", 0.1651, 0.3343, 0.5964], ["Ga", 0.3343, 0.6674, 0.5987], ["Ga", 0.3317, 0.1668, 0.5946], ["Ga", 0.5005, 0.5013, 0.598], ["Ga", 0.662, 0.8307, 0.598], ["Ga", 0.4966, 0.9994, 0.5953], ["Ga", 0.666, 0.3346, 0.5956], ["Ga", 0.8316, 0.6658, 0.5965], ["Ga", 0.8329, 0.1675, 0.5958], ["N", 0.1688, 0.6671, 0.5835], ["N", 0.3297, 0.9995, 0.5816], ["N", 0.1643, 0.168, 0.5823], ["N", 0.3338, 0.5017, 0.584], ["N", 0.4978, 0.8318, 0.5834], ["N", 0.4994, 0.3352, 0.5827], ["N", 0.6654, 0.666, 0.5832], ["N", 0.8281, 0.9975, 0.5829], ["N", 0.6653, 0.1668, 0.5827], ["N", 0.835, 0.501, 0.583], ["N", 0.9987, 0.8325, 0.5828], ["N", 0.0008, 0.3356, 0.5823], ["Ga", 0.1675, 0.6666, 0.5416], ["Ga", 0.3327, 0.9998, 0.5407], ["Ga", 0.1664, 0.1673, 0.5409], ["Ga", 0.3338, 0.5007, 0.5419], ["Ga", 0.4997, 0.8325, 0.5416], ["Ga", 0.5002, 0.3343, 0.5412], ["Ga", 0.6664, 0.6666, 0.5416], ["Ga", 0.8318, 0.9992, 0.5413], ["Ga", 0.6666, 0.1667, 0.5412], ["Ga", 0.834, 0.5004, 0.5414], ["Ga", 0.9998, 0.8329, 0.5412], ["Ga", 0.0004, 0.334, 0.5411], ["N", 0.0, 0.5, 0.5275], ["N", 0.1667, 0.8333, 0.5275], ["N", 0.0, 0.0, 0.5275], ["N", 0.1667, 0.3333, 0.5275], ["N", 0.3333, 0.6667, 0.5275], ["N", 0.3333, 0.1667, 0.5275], ["N", 0.5, 0.5, 0.5275], ["N", 0.6667, 0.8333, 0.5275], ["N", 0.5, 0.0, 0.5275], ["N", 0.6667, 0.3333, 0.5275], ["N", 0.8333, 0.6667, 0.5275], ["N", 0.8333, 0.1667, 0.5275], ["Ga", 0.0, 0.5, 0.4859], ["Ga", 0.1667, 0.8333, 0.4859], ["Ga", 0.0, 0.0, 0.4859], ["Ga", 0.1667, 0.3333, 0.4859], ["Ga", 0.3333, 0.6667, 0.4859], ["Ga", 0.3333, 0.1667, 0.4859], ["Ga", 0.5, 0.5, 0.4859], ["Ga", 0.6667, 0.8333, 0.4859], ["Ga", 0.5, 0.0, 0.4859], ["Ga", 0.6667, 0.3333, 0.4859], ["Ga", 0.8333, 0.6667, 0.4859], ["Ga", 0.8333, 0.1667, 0.4859], ["N", 0.1667, 0.6667, 0.4723], ["N", 0.3333, 1.0, 0.4723], ["N", 0.1667, 0.1667, 0.4723], ["N", 0.3333, 0.5, 0.4723], ["N", 0.5, 0.8333, 0.4723], ["N", 0.5, 0.3333, 0.4723], ["N", 0.6667, 0.6667, 0.4723], ["N", 0.8333, 1.0, 0.4723], ["N", 0.6667, 0.1667, 0.4723], ["N", 0.8333, 0.5, 0.4723], ["N", 0.0, 0.8333, 0.4723], ["N", 1.0, 0.3333, 0.4723], ["Ga", 0.1667, 0.6667, 0.4307], ["Ga", 0.3333, 1.0, 0.4307], ["Ga", 0.1667, 0.1667, 0.4307], ["Ga", 0.3333, 0.5, 0.4307], ["Ga", 0.5, 0.8333, 0.4307], ["Ga", 0.5, 0.3333, 0.4307], ["Ga", 0.6667, 0.6667, 0.4307], ["Ga", 0.8333, 1.0, 0.4307], ["Ga", 0.6667, 0.1667, 0.4307], ["Ga", 0.8333, 0.5, 0.4307], ["Ga", 0.0, 0.8333, 0.4307], ["Ga", 1.0, 0.3333, 0.4307], ["N", 0.0, 0.5, 0.4171], ["N", 0.1667, 0.8333, 0.4171], ["N", 0.0, 0.0, 0.4171], ["N", 0.1667, 0.3333, 0.4171], ["N", 0.3333, 0.6667, 0.4171], ["N", 0.3333, 0.1667, 0.4171], ["N", 0.5, 0.5, 0.4171], ["N", 0.6667, 0.8333, 0.4171], ["N", 0.5, 0.0, 0.4171], ["N", 0.6667, 0.3333, 0.4171], ["N", 0.8333, 0.6667, 0.4171], ["N", 0.8333, 0.1667, 0.4171], ["Ga", 0.0, 0.5, 0.3755], ["Ga", 0.1667, 0.8333, 0.3755], ["Ga", 0.0, 0.0, 0.3755], ["Ga", 0.1667, 0.3333, 0.3755], ["Ga", 0.3333, 0.6667, 0.3755], ["Ga", 0.3333, 0.1667, 0.3755], ["Ga", 0.5, 0.5, 0.3755], ["Ga", 0.6667, 0.8333, 0.3755], ["Ga", 0.5, 0.0, 0.3755], ["Ga", 0.6667, 0.3333, 0.3755], ["Ga", 0.8333, 0.6667, 0.3755], ["Ga", 0.8333, 0.1667, 0.3755], ["N", 0.1667, 0.6667, 0.3619], ["N", 0.3333, 1.0, 0.3619], ["N", 0.1667, 0.1667, 0.3619], ["N", 0.3333, 0.5, 0.3619], ["N", 0.5, 0.8333, 0.3619], ["N", 0.5, 0.3333, 0.3619], ["N", 0.6667, 0.6667, 0.3619], ["N", 0.8333, 1.0, 0.3619], ["N", 0.6667, 0.1667, 0.3619], ["N", 0.8333, 0.5, 0.3619], ["N", 0.0, 0.8333, 0.3619], ["N", 1.0, 0.3333, 0.3619], ["H", 0.3333, 1.0, 0.3402], ["H", 0.1667, 0.1667, 0.3402], ["H", 0.3333, 0.5, 0.3402], ["H", 0.5, 0.8333, 0.3402], ["H", 0.6667, 0.6667, 0.3402], ["H", 0.6667, 0.1667, 0.3402], ["H", 0.8333, 0.5, 0.3402], ["H", 0.0, 0.8333, 0.3402], ["H", 1.0, 0.3333, 0.3402], ["Ga", 0.9985, 0.4985, 0.0002], ["Ga", 0.1694, 0.8331, 0.0003], ["Ga", 0.0013, 0.9996, 0.0], ["Ga", 0.168, 0.3341, 0.9991], ["Ga", 0.3358, 0.6679, 0.9994], ["Ga", 0.332, 0.1671, 0.9993], ["Ga", 0.4999, 0.4999, 0.9994], ["Ga", 0.6671, 0.8335, 0.9999], ["Ga", 0.5009, 0.9986, 0.0002], ["Ga", 0.6669, 0.3339, 0.9998], ["Ga", 0.8362, 0.6663, 0.0002], ["Ga", 0.8355, 0.1674, 0.0002], ["N", 0.1677, 0.6645, 0.0132], ["N", 0.3359, 0.0023, 0.0135], ["N", 0.1667, 0.1674, 0.0131], ["N", 0.3336, 0.5, 0.0133], ["N", 0.5018, 0.834, 0.0137], ["N", 0.4997, 0.3335, 0.0132], ["N", 0.6684, 0.6671, 0.0131], ["N", 0.8341, 0.9988, 0.0136], ["N", 0.6679, 0.1672, 0.0132], ["N", 0.8321, 0.4993, 0.0139], ["N", 0.0008, 0.8334, 0.0139], ["N", 0.0027, 0.3336, 0.0137], ["Ga", 0.1669, 0.6662, 0.0548], ["Ga", 0.3338, 0.0006, 0.0549], ["Ga", 0.1668, 0.1671, 0.0548], ["Ga", 0.3332, 0.4999, 0.0547], ["Ga", 0.5003, 0.8335, 0.0551], ["Ga", 0.4999, 0.3335, 0.0547], ["Ga", 0.667, 0.6668, 0.0547], ["Ga", 0.8335, 0.9997, 0.055], ["Ga", 0.6669, 0.1668, 0.0548], ["Ga", 0.833, 0.4999, 0.0552], ["Ga", 0.9999, 0.8333, 0.0551], ["Ga", 0.0008, 0.3335, 0.055], ["N", 0.0, 0.5, 0.0688], ["N", 0.1667, 0.8333, 0.0688], ["N", 0.0, 0.0, 0.0688], ["N", 0.1667, 0.3333, 0.0688], ["N", 0.3333, 0.6667, 0.0688], ["N", 0.3333, 0.1667, 0.0688], ["N", 0.5, 0.5, 0.0688], ["N", 0.6667, 0.8333, 0.0688], ["N", 0.5, 0.0, 0.0688], ["N", 0.6667, 0.3333, 0.0688], ["N", 0.8333, 0.6667, 0.0688], ["N", 0.8333, 0.1667, 0.0688], ["Ga", 0.0, 0.5, 0.1104], ["Ga", 0.1667, 0.8333, 0.1104], ["Ga", 0.0, 0.0, 0.1104], ["Ga", 0.1667, 0.3333, 0.1104], ["Ga", 0.3333, 0.6667, 0.1104], ["Ga", 0.3333, 0.1667, 0.1104], ["Ga", 0.5, 0.5, 0.1104], ["Ga", 0.6667, 0.8333, 0.1104], ["Ga", 0.5, 0.0, 0.1104], ["Ga", 0.6667, 0.3333, 0.1104], ["Ga", 0.8333, 0.6667, 0.1104], ["Ga", 0.8333, 0.1667, 0.1104], ["N", 0.1667, 0.6667, 0.124], ["N", 0.3333, 1.0, 0.124], ["N", 0.1667, 0.1667, 0.124], ["N", 0.3333, 0.5, 0.124], ["N", 0.5, 0.8333, 0.124], ["N", 0.5, 0.3333, 0.124], ["N", 0.6667, 0.6667, 0.124], ["N", 0.8333, 1.0, 0.124], ["N", 0.6667, 0.1667, 0.124], ["N", 0.8333, 0.5, 0.124], ["N", 0.0, 0.8333, 0.124], ["N", 1.0, 0.3333, 0.124], ["Ga", 0.1667, 0.6667, 0.1656], ["Ga", 0.3333, 1.0, 0.1656], ["Ga", 0.1667, 0.1667, 0.1656], ["Ga", 0.3333, 0.5, 0.1656], ["Ga", 0.5, 0.8333, 0.1656], ["Ga", 0.5, 0.3333, 0.1656], ["Ga", 0.6667, 0.6667, 0.1656], ["Ga", 0.8333, 1.0, 0.1656], ["Ga", 0.6667, 0.1667, 0.1656], ["Ga", 0.8333, 0.5, 0.1656], ["Ga", 0.0, 0.8333, 0.1656], ["Ga", 1.0, 0.3333, 0.1656], ["N", 0.0, 0.5, 0.1792], ["N", 0.1667, 0.8333, 0.1792], ["N", 0.0, 0.0, 0.1792], ["N", 0.1667, 0.3333, 0.1792], ["N", 0.3333, 0.6667, 0.1792], ["N", 0.3333, 0.1667, 0.1792], ["N", 0.5, 0.5, 0.1792], ["N", 0.6667, 0.8333, 0.1792], ["N", 0.5, 0.0, 0.1792], ["N", 0.6667, 0.3333, 0.1792], ["N", 0.8333, 0.6667, 0.1792], ["N", 0.8333, 0.1667, 0.1792], ["Ga", 0.0, 0.5, 0.2208], ["Ga", 0.1667, 0.8333, 0.2208], ["Ga", 0.0, 0.0, 0.2208], ["Ga", 0.1667, 0.3333, 0.2208], ["Ga", 0.3333, 0.6667, 0.2208], ["Ga", 0.3333, 0.1667, 0.2208], ["Ga", 0.5, 0.5, 0.2208], ["Ga", 0.6667, 0.8333, 0.2208], ["Ga", 0.5, 0.0, 0.2208], ["Ga", 0.6667, 0.3333, 0.2208], ["Ga", 0.8333, 0.6667, 0.2208], ["Ga", 0.8333, 0.1667, 0.2208], ["N", 0.1667, 0.6667, 0.2344], ["N", 0.3333, 1.0, 0.2344], ["N", 0.1667, 0.1667, 0.2344], ["N", 0.3333, 0.5, 0.2344], ["N", 0.5, 0.8333, 0.2344], ["N", 0.5, 0.3333, 0.2344], ["N", 0.6667, 0.6667, 0.2344], ["N", 0.8333, 1.0, 0.2344], ["N", 0.6667, 0.1667, 0.2344], ["N", 0.8333, 0.5, 0.2344], ["N", 0.0, 0.8333, 0.2344], ["N", 1.0, 0.3333, 0.2344], ["H", 0.3333, 1.0, 0.2561], ["H", 0.1667, 0.1667, 0.2561], ["H", 0.3333, 0.5, 0.2561], ["H", 0.5, 0.8333, 0.2561], ["H", 0.6667, 0.6667, 0.2561], ["H", 0.6667, 0.1667, 0.2561], ["H", 0.8333, 0.5, 0.2561], ["H", 0.0, 0.8333, 0.2561], ["H", 1.0, 0.3333, 0.2561], ["Sc", 0.2565, 0.9243, 0.8909], ["O", 0.6696, 0.6721, 0.685], ["O", 0.1551, 0.5282, 0.9187], ["O", 0.2789, 0.7732, 0.91], ["O", 0.158, 0.149, 0.6818], ["Sc", 0.8486, 0.4999, 0.7782], ["O", 0.1094, 0.0426, 0.8434], ["Sc", 0.4936, 0.8372, 0.9356], ["O", 0.2876, 0.7917, 0.7467], ["O", 0.6692, 0.1713, 0.6766], ["Sc", 0.9933, 0.6681, 0.6625], ["Sc", 0.3271, 0.1745, 0.836], ["O", 0.7606, 0.2025, 0.7293], ["O", 0.6768, 0.9708, 0.9092], ["Sc", 0.5115, 0.3631, 0.769], ["O", 0.6712, 0.8376, 0.9597], ["Sc", 0.8322, 0.3344, 0.6594], ["O", 0.334, 0.6687, 0.6396], ["O", 0.0229, 0.6551, 0.9123], ["O", 0.9904, 0.3248, 0.6836], ["O", 0.4798, 0.338, 0.8561], ["O", 0.1771, 0.3401, 0.9588], ["O", 0.1631, 0.6677, 0.6842], ["O", 0.7951, 0.3226, 0.8097], ["O", 0.9184, 0.6932, 0.797], ["O", 0.0867, 0.8285, 0.8648], ["O", 0.3259, 0.1656, 0.634], ["Sc", 0.1624, 0.9976, 0.6567], ["Sc", 0.1877, 0.1842, 0.9305], ["Sc", 0.9981, 0.3341, 0.937], ["Sc", 0.6605, 0.4942, 0.6634], ["O", 0.337, 0.3611, 0.9096], ["O", 0.5059, 0.877, 0.6852], ["Sc", 0.5218, 0.4879, 0.885], ["Sc", 0.6547, 0.3551, 0.8328], ["O", 0.1608, 0.8309, 0.9624], ["B", 0.6452, 0.2103, 0.7379], ["O", 0.0046, 0.9961, 0.96], ["O", 0.0045, 0.9914, 0.7866], ["Sc", 0.0147, 0.8358, 0.7662], ["O", 0.8642, 0.1478, 0.7969], ["Sc", 0.7067, 0.0433, 0.699], ["O", 0.8086, 0.0312, 0.8594], ["Sc", 0.8465, 0.0079, 0.9386], ["O", 0.8913, 0.8371, 0.8509], ["Sc", 0.0254, 0.8374, 0.9401], ["O", 0.8636, 0.8378, 0.7404], ["O", 0.5143, 0.0939, 0.7318], ["Sc", 0.5055, 0.1638, 0.6578], ["Sc", 0.8202, 0.4683, 0.936], ["O", 0.5362, 0.546, 0.7511], ["Sc", 0.8731, 0.6674, 0.8809], ["O", 0.4311, 0.2288, 0.8019], ["Sc", 0.4627, 0.8548, 0.7293], ["Sc", 0.6717, 0.6632, 0.9394], ["O", 0.6649, 0.9118, 0.7374], ["Sc", 0.7523, 0.6753, 0.8197], ["O", 0.9959, 0.845, 0.6797], ["O", 0.0092, 0.5069, 0.6368], ["O", 0.3248, 0.4794, 0.682], ["O", 0.9605, 0.4652, 0.9623], ["B", 0.038, 0.9079, 0.8528], ["Sc", 0.9947, 0.168, 0.6584], ["O", 0.4907, 0.3187, 0.6804], ["O", 0.6533, 0.3256, 0.96], ["Sc", 0.1635, 0.4977, 0.6635], ["Sc", 0.3334, 0.3269, 0.6597], ["O", 0.6609, 0.3268, 0.7518], ["Sc", 0.9048, 0.0102, 0.824], ["O", 0.8292, 0.6654, 0.6364], ["O", 0.4984, 0.4963, 0.6377], ["O", 0.4732, 0.0867, 0.9027], ["O", 0.5007, 0.997, 0.9602], ["O", 0.8354, 0.8186, 0.9108], ["Sc", 0.3406, 0.5126, 0.9361], ["O", 0.9914, 0.1687, 0.9145], ["O", 0.334, 0.1724, 0.9597], ["Sc", 0.6552, 0.7149, 0.729], ["O", 0.1671, 0.003, 0.9136], ["Sc", 0.4973, 0.6808, 0.669], ["O", 0.7492, 0.8475, 0.8031], ["O", 0.1603, 0.8279, 0.6359], ["O", 0.3845, 0.0503, 0.8571], ["O", 0.8402, 0.3247, 0.912], ["Sc", 0.3379, 0.8456, 0.6606], ["B", 0.8659, 0.273, 0.7936], ["Sc", 0.4907, 0.1572, 0.9433], ["O", 0.6511, 0.8079, 0.637], ["O", 0.8324, 0.5003, 0.6794], ["O", 0.7, 0.5313, 0.9088], ["O", 0.9931, 0.0003, 0.6342], ["B", 0.5037, 0.1163, 0.874], ["O", 0.4617, 0.676, 0.7158], ["Sc", 0.7784, 0.1526, 0.887], ["O", 0.8511, 0.9995, 0.683], ["Sc", 0.3399, 0.1153, 0.7197], ["O", 0.9424, 0.3661, 0.7719], ["O", 0.1662, 0.3353, 0.6365], ["Sc", 0.9765, 0.303, 0.7327], ["Sc", 0.1355, 0.6384, 0.729], ["O", 0.3655, 0.681, 0.9607], ["O", 0.4671, 0.9942, 0.6334], ["O", 0.1552, 0.976, 0.7338], ["Sc", 0.8215, 0.8314, 0.6578], ["O", 0.6657, 0.3383, 0.6351], ["O", 0.7908, 0.5374, 0.8502], ["Sc", 0.3496, 0.4682, 0.7268], ["O", 0.6354, 0.1904, 0.8638], ["O", 0.8582, 0.1904, 0.6341], ["B", 0.1516, 0.6484, 0.9143], ["O", 0.5029, 0.5186, 0.9606], ["Sc", 0.0079, 0.9934, 0.7129], ["Sc", 0.838, 0.9852, 0.7668], ["O", 0.3281, 0.0103, 0.6805], ["O", 0.9724, 0.6283, 0.747], ["O", 0.8553, 0.1618, 0.9619], ["O", 0.9682, 0.126, 0.7354], ["O", 0.1702, 0.4727, 0.7325], ["O", 0.6295, 0.658, 0.8594], ["O", 0.6652, 0.4836, 0.7986], ["Sc", 0.7154, 0.8414, 0.8801], ["O", 0.3569, 0.287, 0.7372], ["O", 0.8386, 0.6617, 0.96], ["O", 0.519, 0.6661, 0.9124]]}, "definitions": "The barrier for holes is the channel's valence edge less the insulator's, and that for electrons is the insulator's conduction edge less the channel's. By our own rule, the glass's valence edge passes over one filled level for every 20 anions, which in oxides usually puts it 0.2 to 0.7 eV under the highest, and with nitrogen can put it further. Its conduction edge passes over up to as many empty levels that are spread over fewer than ten atoms.", "run_times": ["r²SCAN and HSE06 on the channel's crystal (4 atoms): 11 s on 16 vCPUs (Intel Xeon).", "melt, quench and vibrations of the glass with PET-MAD, 6 runs (105 atoms): 1,580 to 1,895 s each on 4 vCPUs (AMD EPYC).", "r²SCAN relaxation of the glass in the DFT code, 6 runs (105 atoms): 182 to 604 s each on 16 vCPUs (AMD EPYC, Intel Xeon).", "levels of the glass in the DFT code, once with HSE06 and twice with dielectric-dependent PBE0, 6 runs (105 atoms): 257 to 541 s each on 16 vCPUs (AMD EPYC, Intel Xeon).", "melt and quench of the insulator on the channel with PET-MAD, 10 runs (292 atoms): 685 to 6,775 s each on 16 vCPUs (AMD EPYC, Intel Xeon).", "r²SCAN relaxation of the stack in the DFT code, 10 runs (382 atoms): 369 to 1,511 s each on 16 vCPUs (AMD EPYC, Intel Xeon)."]}